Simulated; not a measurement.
{"formula": "CaNb2F12", "space_group": "C2", "property": "relaxed structure and formation energy", "method": {"name": "r²SCAN+rVV10", "program": "dft", "known_error": "On layered crystals in our tests, it missed measured formation enthalpies by 0.08 eV per atom and volumes by 1.9% on average; but in 131 F-rich crystals, r²SCAN+rVV10, mostly without a U, made every volume smaller than the measured one, by 6% on average. Its competing phases and elements may have used one too. Put on one zero, their energies agreed within 0.13 meV per atom in nine of ten, but about one magnetic run in fifty ended in another state."}, "notes": ["A learned potential took the relaxation's first steps, and DFT finished it. No distortion of lower symmetry was looked for, except any that an order of spins or orbitals brings, so the crystal may be unstable against one.", "The hull is built from a list of measured and predicted phases of these elements, in the same method. Most of those were relaxed by a learned potential and then loosely by DFT, which in a few left the potential's cell as it was.", "In our tests the cohesive energies of 22 transition metals missed by 0.4 eV per atom on average, and a compound carries its elements' errors in proportion.", "A label such as F1 counts that element's sites, in the structure's order.", "The formation energy is relative to fcc Ca, bcc Nb and F₂ molecules.", "The gap of a halide in r²SCAN+rVV10 is typically 25 to 35% too narrow, by our tests."], "structure": {"cell": {"a": 5.071, "b": 8.723, "c": 9.766, "beta": 100.72}, "sites": [["Ca", "2a", 0, 0, 0], ["Nb", "4c", 0.0998, 0.6659, 0.2802], ["F", "4c", 0.0938, 0.8156, 0.8551], ["F", "4c", 0.1008, 0.5186, 0.8548], ["F", "4c", 0.153, 0.1639, 0.8545], ["F", "4c", 0.1852, 0.6653, 0.6256], ["F", "4c", 0.2081, 0.0067, 0.6257], ["F", "4c", 0.2106, 0.3259, 0.6254]], "relaxed_in": "r²SCAN+rVV10", "before_relaxation": {"source": "a guess, made by putting other elements into another crystal's structure, and relaxing or resizing it with learned potentials", "space_group": "P1", "cell": {"a": 5.271, "b": 5.325, "c": 10.137, "alpha": 93.91, "beta": 97.97, "gamma": 119.58}, "sites": [["Ca", "1a", 0, 0, 0], ["Nb", "1a", 0.2163, 0.5709, 0.7325], ["Nb", "1a", 0.445, 0.7549, 0.2676], ["F", "1a", 0.0008, 0.3173, 0.8608], ["F", "1a", 0.1158, 0.7374, 0.1378], ["F", "1a", 0.1777, 0.4999, 0.3623], ["F", "1a", 0.1962, 0.249, 0.6398], ["F", "1a", 0.2422, 0.8866, 0.8599], ["F", "1a", 0.3622, 0.411, 0.1405], ["F", "1a", 0.4679, 0.8427, 0.6382], ["F", "1a", 0.4997, 0.0943, 0.3598], ["F", "1a", 0.5735, 0.6451, 0.8623], ["F", "1a", 0.6894, 0.9794, 0.1392], ["F", "1a", 0.779, 0.7711, 0.3623], ["F", "1a", 0.8656, 0.5214, 0.6379]]}}, "values": {"formation_energy_eV_per_atom": -3.571, "energy_above_hull_meV_per_atom": 6, "cohesive_energy_eV_per_atom": 5.33, "band_gap_eV": 6.18, "gap_is_direct": false, "least_direct_gap_eV": 6.21, "density_g_per_cm3": 3.55, "volume_Å3_per_atom": 14.15, "magnetic_order": "none", "dimensions_of_bonding": 2, "is_polar": true, "nearest_neighbours_Å": {"Nb–F": 1.84, "Ca–F": 2.25}, "neighbours": {"Ca": "6 F at 2.25 Å [CaF₆ octahedron, angles 85 to 101°]", "Nb": "6 F (2 at 1.84, 1 at 1.85 and 3 at 1.98 Å) [NbF₆ octahedron, angles 82 to 98°]", "F1, F2 and F3": "1 Nb at 1.98 Å and 1 Ca at 2.25 Å", "F4, F5 and F6": "1 Nb at 1.84 to 1.85 Å"}, "shortest_distances_of_other_pairs_Å": {"Ca–Nb": 3.97}, "lowest_mixture_of_other_formulas": [{"formula": "CaNbF7", "space_group": "P2_1/m", "share_of_atoms": 0.6, "formation_energy_eV_per_atom": -3.722, "structure_is_by_analogy": true}, {"formula": "NbF5", "space_group": "C2/m", "share_of_atoms": 0.4, "formation_energy_eV_per_atom": -3.36, "structure_is_from": "the Materials Project"}], "energy_above_that_mixture_meV_per_atom": 6}, "notes_on_the_results": {"notes": ["The crystal's relaxation began in space group P1 with 15 atoms in the primitive cell, and ended within 0.03 Å of the higher symmetry of space group C2.", "Through its 6 F, Ca shares corners with 6 Nb. Through its 6 F, Nb shares corners with 3 Ca.", "The strongest bonds, judged by their lengths, form layers, and the shortest contact between those is F–F at 2.80 Å.", "No other structure of this formula was found to lie lower.", "No moments survive from a start with parallel spins.", "The band gap is indirect, from the zone-boundary point k = (0, 1, 0) to the zone-boundary point k = (0.5, 0.5, −0.5). The least direct gap lies at a point near k = (0.25, 1, −0.46). Here k is in the reciprocal axes of the conventional cell."]}, "run_times": {"relaxation_and_ground_state": ["The learned potential PET-MAD, first guess at the structure, which DFT may not use (15 atoms): 20 s on 4 vCPUs (AMD EPYC).", "r²SCAN+rVV10 single point (15 atoms, 60 k-points, spin-polarised): 8 s on 16 vCPUs (AMD EPYC).", "r²SCAN+rVV10 relaxation, 3 runs (15 atoms): from 8 s (60 k-points, 2 steps) to 15 s (192 k-points, 2 steps) on 16 vCPUs (AMD EPYC), summing to 37 s.", "r²SCAN+rVV10 single point with band energies, 2 runs (15 atoms, 60 k-points): 11 s (bands at 112 k-points) and 13 s (bands at 133 k-points) on 16 vCPUs (AMD EPYC).", "Together these used 20 vCPU-minutes."]}}